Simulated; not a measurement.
{"what": "Modifying a surface, as before an etch: O replaced by S, on bare α-Al₂O₃(1-102)", "coverage": "5 exchanges in the cell, which is 4.1 per nm², or 1 for each (1×1) cell of the unreconstructed face", "series": "The coverage changes, through 1, 2, 5, 8, 10 and 15 in the cell.", "method": "Plane-wave PAW DFT in our DFT code, with a smooth cutoff centred on 570 eV, a Γ-centred 2×2 mesh, a dipole correction, and Gaussian smearing of 0.02 eV, extrapolated to zero. Slabs and gases were relaxed in r²SCAN+rVV10. RPBE, rev-vdW-DF2 and HSE06 are single points on the r²SCAN+rVV10 structures and lattice, and of those only rev-vdW-DF2 has dispersion. The cell keeps the untreated lattice, so a modified layer can be strained. Energies have no zero-point, thermal or spin–orbit terms, and none is a barrier. Each slab's energy had a search for lower electronic states, spin-polarised ones included (a lighter one in HSE06). Each gas is the lowest of a few shapes, in each functional's own lowest spin, which needn't be the measured ground state.", "starting_surface": "Al₆₀O₉₀, over 121.7 Å². The slab was cut from the bulk crystal, with 3 layers of five planes, of which the lowest is held. Its back is bare and relaxed.", "search": "Basin hopping with short anneals, on the learned potentials PET-MAD-XS and PET-MAD-S (1.6), which have no spin, tried 9,245 structures, with the added atoms on the surface, in its bonds and beneath it. The lowest structures at a neighbouring coverage (after a further search) were also tried here, first on a learned potential. The surface's own atoms could move, but none was added or lost beyond the exchange, which fixes only the net composition. A structure didn't count if a molecule had come off, if two like added atoms had bonded, if one lay among the held atoms, or if it stood over 6 Å above the starting top. DFT calculated 16 of them and relaxed 5, with PET-MAD-S choosing the optimiser's steps. The lowest in this cell needn't be the real surface's form, nor one that it can reach.", "known_errors": "This surface's values haven't been checked against measurements. On elemental metals, r²SCAN+rVV10 overbound 14 measured adatoms by a mean 12% of their bonds (0.41 eV), and RPBE erred by 5%. Against nine measured enthalpies of reactions among main-group gases, the bare electronic energies were off by a mean 2% (0.16 eV) in r²SCAN+rVV10, 8% in RPBE, 5% in rev-vdW-DF2 and 2% in HSE06. Against four of tungsten's fluorides, which also lack spin–orbit coupling, r²SCAN+rVV10 overbound by a mean 7% (0.9 eV). Removal energies haven't been checked against measurements, and aren't etch rates. They can jump by several eV between coverages, with how well the hole heals. Of about 1,600 whose remaining atoms another calculation also reached, a fifth were over 10% lower with the rest in its lowest known form. RPBE's removal energies can be far below the others'. In one test each on Si, TiN and HfO₂, relaxing the slabs in RPBE at its own volume raised them by 1, 5 and 19% (up to 0.65 eV), which closed under a fifth of that difference. A second search, twice as hard and from another seed, ended over 0.05 eV a cell above or below the first in 3 of 78 plain overlayers, and in 33 of 76 rebuilt layers. Those 33 differed by a median 3% of the mean reaction energy (0.04 eV), and four by over 10%. On the same structures and one k-point, VASP differed from our DFT code by a mean 0.7% in both 173 reaction energies (0.01 eV) and 100 removal energies (0.03 eV).", "lowest_structure_in_r²SCAN+rVV10": "The added atoms lie on the surface, and break none of its back bonds.", "reaction_energies_eV (negative is downhill)": [{"reaction": "O(surface) + H₂S(g) → S(surface) + H₂O(g)", "mean_from_the_starting_surface": {"r²SCAN+rVV10": 0.71, "RPBE": 0.67, "rev-vdW-DF2": 0.66, "HSE06": 0.65}, "methods_on_its_sign": "they agree", "mean_from_2_to_5_in_the_cell": {"r²SCAN+rVV10": 0.75, "RPBE": 0.7, "rev-vdW-DF2": 0.69, "HSE06": 0.7}}, {"reaction": "O(surface) + 1/2 S₂(g) → S(surface) + 1/2 O₂(g)", "mean_from_the_starting_surface": {"r²SCAN+rVV10": 2.38, "RPBE": 2.27, "rev-vdW-DF2": 2.32, "HSE06": 2.32}, "methods_on_its_sign": "they agree"}], "the_modified_layer": {"about": "All in r²SCAN+rVV10, as means over each group. For the surface's own atoms, two numbers are the values before and after the modification. Bonds are judged by distance. A back bond joins two of the starting surface's atoms, other than H and terminal groups, and counts as broken once it's 25% longer or another atom has gone into it. ICOHP (more negative for a stronger covalent bond, and not a bond energy) and the bond order ICOBI come from our DFT code's own, still provisional projection, and compare only between bonds of the same elements. Bader's charges are left out where their basins are in doubt. Löwdin's depend on the projection, and show only trends.", "added_atoms": [{"atoms": "5 S, bonded to 2 Al", "height_over_those_Å": 1.17, "Bader_charge_e": -1.54, "Löwdin_charge_e": -0.37, "S–Al": {"length_Å": 2.251, "ICOHP_eV": -5.97, "ICOBI": 0.77}}], "lowest_and_highest_added_atom_over_the_starting_top_Å": [0.84, 0.84], "mean_distance_to_the_nearest_like_added_atom_Å": {"S": 4.75}, "the_surface's_atoms": [{"atoms": "10 Al, bonded to 1 S of the added atoms", "rise_Å": 0.07, "Bader_charge_e": [2.58, 2.53], "change_of_Löwdin_charge_e": -0.18, "back_bonds_an_atom": {"before": 5.0, "kept": 4.0, "lost_in_the_exchange": 1.0}, "kept_back_bonds": {"to": "O", "length_Å": [1.887, 1.899], "ICOHP_eV": [-4.73, -4.5], "ICOBI": [0.433, 0.409]}}], "broken_back_bonds_in_the_cell": 0}, "levels_eV": {"about": "The edges are the highest filled and lowest empty levels on the mesh, from the vacuum over the top face. The whole slab's are often states of its untreated back, so the upper half's take only levels with a third or more of their weight above about the starting slab's middle, and can jump by 1 eV or more as a level crosses that share. They are a thin slab's, which may be surface states, and aren't the bulk's ionisation energy or electron affinity.", "edges": {"r²SCAN+rVV10": {"before": {"whole_slab": [-6.56, -1.76], "upper_half": [-6.56, -1.76]}, "after": {"whole_slab": [-6.85, -3.37], "upper_half": [-6.85, -2.8]}}, "HSE06": {"before": {"whole_slab": [-7.35, -1.57], "upper_half": [-7.35, -1.57]}, "after": {"whole_slab": [-7.34, -3.2], "upper_half": [-7.34, -2.58]}}}, "rise_of_the_vacuum_level_over_the_held_atoms'_potential": {"r²SCAN+rVV10": 1.67, "RPBE": 1.6, "rev-vdW-DF2": 1.51, "HSE06": 1.68}}, "other_structures": {"others_that_r²SCAN+rVV10_relaxed_to_within_0.01_to_0.2_eV_a_cell": 0, "some_with_other_sites_or_bonds (which needn't be the next lowest)": [{"r²SCAN+rVV10_energy_above_this_one_eV_a_cell": 0.32, "added_atoms": "3 S bonded to 3 Al; 2 S bonded to 2 Al. Broken bonds of the surface's own: 0."}, {"r²SCAN+rVV10_energy_above_this_one_eV_a_cell": 0.33, "added_atoms": "3 S bonded to 2 Al; 2 S bonded to 3 Al. Broken bonds of the surface's own: 3."}]}, "structure": {"about": "Relaxed in r²SCAN+rVV10, in Cartesian Å, and without its 80 deepest atoms.", "cell": [[10.798, 0.0, 0.0], [0.674, 11.272, 0.0], [0.0, 0.0, 28.0]], "added": ["S 4.49 6.97 11.83", "S 8.67 4.71 11.83", "S 11.10 9.22 11.83", "S 6.24 0.20 11.83", "S 2.06 2.46 11.83"], "others": ["O 4.24 4.24 10.93", "O 2.48 11.01 10.93", "O 6.66 8.75 10.93", "O 8.42 1.99 10.93", "O 10.85 6.50 10.93", "Al 2.49 4.33 10.67", "Al 0.73 11.09 10.67", "Al 4.92 8.83 10.67", "Al 6.67 2.07 10.67", "Al 9.10 6.58 10.67", "Al 5.61 5.40 10.65", "Al 8.04 9.91 10.65", "Al 9.79 3.14 10.65", "Al 1.42 7.65 10.65", "Al 3.18 0.89 10.65", "O 8.86 8.27 10.01", "O 10.61 1.51 10.01", "O 2.24 6.02 10.01", "O 4.67 10.53 10.01", "O 6.43 3.77 10.01", "O 4.71 1.74 9.99", "O 2.96 8.51 9.99", "O 7.14 6.25 9.99", "O 9.57 10.76 9.99", "O 0.53 4.00 9.99", "Al 8.78 1.19 9.30", "Al 2.84 10.21 9.30", "Al 4.60 3.45 9.30", "Al 7.02 7.96 9.30", "Al 0.41 5.70 9.30", "Al 1.27 2.38 9.25", "Al 10.31 9.14 9.25", "Al 3.70 6.89 9.25", "Al 5.45 0.13 9.25", "Al 7.88 4.64 9.25", "O 2.76 3.57 8.92", "O 1.01 10.33 8.92", "O 5.19 8.08 8.92", "O 6.95 1.32 8.92", "O 9.38 5.82 8.92", "O 2.38 0.95 8.88", "O 4.81 5.46 8.88", "O 9.00 3.21 8.88", "O 0.63 7.72 8.88", "O 7.24 9.97 8.88", "O 9.46 0.97 7.58", "O 1.09 5.48 7.58", "O 3.52 9.99 7.58", "O 5.28 3.22 7.58", "O 7.71 7.73 7.58", "O 0.67 2.79 7.55", "O 4.85 0.54 7.55", "O 7.28 5.05 7.55", "O 9.71 9.56 7.55", "O 3.10 7.30 7.55", "Al 2.17 4.02 7.20", "Al 11.21 10.78 7.20", "Al 3.04 0.65 7.20", "Al 9.65 2.90 7.20", "Al 1.28 7.41 7.20", "Al 4.60 8.52 7.20", "Al 6.36 1.76 7.20", "Al 8.79 6.27 7.20", "Al 5.47 5.16 7.20", "Al 7.89 9.67 7.20"]}, "beyond_DFT": {"method": "The RPA is exact exchange and the random-phase approximation's correlation on PBEsol's orbitals, in our DFT code, as single points without spin on the r²SCAN+rVV10 structures, and rSE adds renormalised single excitations. The slabs have one shifted k-point, or 2×2 where that needed a large correction, and 10 Å or more of vacuum, and the response a cutoff of 200 eV, with our DFT code's own corrections for the mesh and that cutoff. A 2×2 mesh moved three such energies by at most 2%, and six with large corrections by 1 to 22% (about 0.02 eV at most). 400 eV moved three on Si(100) by about 1%. These values haven't been checked against measurements.", "k_mesh": "1×1", "reaction": "O(surface) + H₂S(g) → S(surface) + H₂O(g)", "mean_from_the_starting_surface_eV": {"RPA": 0.76, "RPA+rSE": 0.81}}, "run_times": ["r²SCAN+rVV10 relaxation of the starting surface in our DFT code, with other functionals' single points (150 atoms): 1,498 s on 16 vCPUs (Intel Xeon).", "r²SCAN+rVV10 relaxations of a gas in our DFT code, with other functionals' single points, 4 runs (2 to 3 atoms): 143 to 800 s each on 8 vCPUs (AMD EPYC).", "relaxations with the treatment undone, on the learned potential PET-MAD-S (1.6): 178 s on 16 vCPUs (Intel Xeon 6975P-C).", "HSE06 single points in our DFT code, from r²SCAN+rVV10's states (150 atoms): 586 s on 32 vCPUs (Intel Xeon).", "basin hopping on the learned potentials PET-MAD-XS and PET-MAD-S (1.6), 3 runs (150 atoms): 2,771 to 3,107 s each on 16 vCPUs (AMD EPYC, Intel Xeon).", "r²SCAN+rVV10 relaxations of a coverage's candidates in our DFT code, with other functionals' single points (150 atoms): 2,822 s on 16 vCPUs (Intel Xeon).", "relaxations with a learned potential, and not DFT (150 atoms): 3 s on one shared H100.", "HSE06 single points in our DFT code, from r²SCAN+rVV10's states (150 atoms): 37 s on one H100.", "the RPA on PBEsol's orbitals, in our DFT code, 4 runs (3 to 150 atoms): 13 to 46 s each on one H100."]}